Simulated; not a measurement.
{"formula": "Bi12MnO20", "space_group": "C2", "property": "band gap and magnetic moments under pressure", "method": {"name": "r²SCAN+U (U = 1.7 eV on Mn), from cells of slightly less and more volume with the shape and atoms relaxed, at 0 K", "program": "dft", "known_error": "In our tests of r²SCAN on nine mostly stiff crystals without moments, the gap's dE/d ln V was on average 1.0 eV from the measured one and its dE/dP 7 meV per GPa, though a soft crystal's error per GPa can be many times that, and those tests say nothing of a magnet's slopes."}, "notes": ["The slopes leave out spin–orbit coupling, which can change them.", "The remaining notes are on the crystal's structure and ground state.", "In our tests on oxides, the gap in r²SCAN with a U missed measured ones by 0.5 eV on average, and was about as often too wide as too narrow.", "r²SCAN+U can choose the wrong magnetic order, or give one to a crystal that really has none."], "caution": "Some of these results are doubtful; see the notes after them.", "structure": {"cell": {"a": 14.441, "b": 10.194, "c": 10.191, "beta": 134.83}, "sites": [["Bi", "4c", 0.0167, 0, 0.3354], ["Bi", "4c", 0.019, 0.648, 0.7005], ["Bi", "4c", 0.1744, 0.3089, 0.8511], ["Bi", "4c", 0.1761, 0.1439, 0.1942], ["Bi", "4c", 0.1786, 0.5048, 0.1616], ["Bi", "4c", 0.1881, 0.343, 0.5124], ["Mn", "2a", 0, 0.8256, 0], ["O", "4c", 0.0092, 0.4593, 0.258], ["O", "4c", 0.014, 0.1892, 0.7645], ["O", "4c", 0.0999, 0.9261, 0.0028], ["O", "4c", 0.1093, 0.7437, 0.2239], ["O", "4c", 0.1312, 0.071, 0.6204], ["O", "4c", 0.1351, 0.5761, 0.6473], ["O", "4c", 0.1955, 0.6336, 0.002], ["O", "4c", 0.197, 0.0244, 0.3955], ["O", "4c", 0.2463, 0.3166, 0.3765], ["O", "4c", 0.2457, 0.3399, 0.1115]], "relaxed_in": "r²SCAN+U (U = 1.7 eV on Mn)", "starting_structure": "a measured one from the Crystallography Open Database"}, "values": {"gap_slope_with_pressure_meV_per_GPa": null, "gap_slope_with_log_volume_eV": null, "least_direct_gap_slope_with_log_volume_eV": null, "log_moment_slope_with_log_volume": 0.13, "hydrostatic_bulk_modulus_GPa": 55.0}, "ground_state": {"method": "r²SCAN+U", "program": "dft", "energy_above_hull_meV_per_atom": 23, "band_gap_eV": 1.28, "band_gap_with_spin_orbit_eV": 1.26, "magnetic_order": "ferromagnetic", "kind_of_order_is_decided_in_this_method": false}, "notes_on_the_results": {"notes": ["With 2% less and more volume (steps of 0.02 in ln V), and the shape and atoms relaxed, in the same magnetic order, the pressure changes by +1.20 and −1.00 GPa, which is a bulk modulus of 55.0 GPa. Each 1% of volume changes a by 0.43%, b by 0.37% and c by 0.30%, and the angles too.", "The r²SCAN+U gap changes by −23 meV when squeezed and by +40 meV when stretched. Those make no single slope. The squeezed side alone gives a dE/d ln V of 1.16 eV and the stretched side 2.02, and neither counts as a result.", "The least direct gap changes by −22 meV when squeezed and by +38 meV when stretched. Those make no single slope. The squeezed side alone gives a dE/d ln V of 1.09 eV and the stretched side 1.91, and neither counts as a result.", "The integral of the spin density's size, which is 0.10 μB per atom, changes by −0.27% when squeezed and by +0.27% when stretched, so d ln m/d ln V is 0.13. The net moment doesn't change.", "The remaining notes are on the crystal's structure and ground state.", "An atom of Mn has a shortest bond of 1.75 Å, against 1.91 in the starting structure. So it may have ended in a lower spin state than the real crystal's, and then the structure, moments and gap aren't the real one's.", "The crystal's relaxation began in space group I23 with 33 atoms in the primitive cell, and didn't keep that symmetry.", "The magnetic order is undecided, since the lowest states are too close to rank with confidence. The spins lie 8.8 Å or more apart and hardly couple, so they would be paramagnetic at all but the lowest temperatures.", "The gap depends on the order: in r²SCAN+U and on the same k-points, another state, with opposed spins and no net moment, has a gap that is 0.06 eV wider."]}, "run_times": {"this_property": ["r²SCAN+U relaxation in a fixed cell, 11 runs (33 atoms, 96 k-points, spin-polarised): from 2.7 min (1 step) to 14 min (10 steps) on 16 vCPUs (AMD EPYC), summing to 1.9 h.", "r²SCAN+U single point with band energies, 3 runs (33 atoms, 96 k-points, bands at 53 k-points, spin-polarised): 2.8 to 3.1 min each on 16 vCPUs (AMD EPYC), summing to 8.9 min.", "Together these used 33 vCPU-hours."]}}